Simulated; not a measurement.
{"material": "amorphous SiO₂/largely crystalline HfO₂ with an oxide layer of 50% In and 50% Sr", "family": "dipole layers between amorphous silica and largely crystalline hafnia", "design": {"dopant": "Sr", "codopant": "In", "share": 50}, "added_cations_1e14_per_cm2": {"In": 3.63, "Sr": 3.63}, "method": "Learned potentials made this structure. NEP89 quenched the two films, and PET-MAD relaxed them, and then, with every mass set to 25 u, melted the middle of the stack at 5000 K, held it at 3200 K for 4.5 ps, cooled it to 1400 K in 9 ps and then to 100 K, and relaxed it. r²SCAN at 500 eV (PAW, Γ point, dipole correction) then relaxed it for up to 12 steps, towards 0.12 eV/Å. Atoms tagged 0 stayed where the potentials put them, and those tagged 2 moved as one body. The undoped stacks' and crystalline oxides' values were calculated beforehand in the DFT code, with the same PAW files. A threshold shift is the vacuum step of a blank, which is the same stack with a layer of HfO₂, less this stack's.", "check_against_measurements": "This method missed its check: for six elements, differences between mean shifts were 0.32 V off, where 0.25 was allowed and predicting no change gives 0.44. That supports a large change's direction, and not its size. The other quantities are unchecked. No measured shift was compared for In. Measured with Sr alone, in other stacks: the most negative of five caps of unknown dose (Kirsch et al., Applied Physics Letters, 2008), whose shifts were 0.25 to 0.6 V in size (Sivasubramani et al., VLSI Symposium 2007).", "limits": "There is no silicon channel, gate metal or fixed charge, and the layer was put at the interface by hand. The potentials have no explicit long-range electrostatics. PET-MAD's energies favour large dipoles more than r²SCAN's do, so it probably exaggerates differences between layers. The slab's free faces can set its gap. The melt's height is fixed by an assumed volume for each oxide, which the added thickness mostly repeats.", "note": "This is one small glass. Its step scatters from glass to glass by 0.6 to 1.2 V, depending on the layer, so only the mean of many is a prediction. A state's shares are as the DFT code divides it among the atoms, and another division would give other shares.", "zero_of_the_shifts": "The blank only adds HfO₂ to HfO₂, which should shift nothing, yet its vacuum step lies 0.26 ± 0.05 V from that of the stack with no layer, for an unknown cause. So the zero of these shifts is unsure by about that much, and those from the blank were mostly more negative than the measured ones.", "threshold_shift_of_all_cells_V": {"mean": -0.814, "standard_error": 0.07, "cells": 127, "mean_from_the_stack_with_no_layer": -0.549}, "r2SCAN": {"vacuum_step_hafnia_less_silica_eV": 0.135, "slab_gap_eV": 2.584, "highest_filled_state_shares": {"O": 0.95, "Si": 0.0, "Hf": 0.05, "In": 0.0, "Sr": 0.0}, "lowest_empty_state_shares": {"O": 0.6, "Si": 0.13, "Hf": 0.02, "In": 0.22, "Sr": 0.03}, "threshold_shift_V": -1.679, "largest_force_left_eV_per_angstrom": 0.104, "dopants": {"In": {"effective_coordination_number": 4.52, "oxygen_bond_angstrom": 2.099, "share_of_its_oxygens_on_Si": 0.62, "share_of_its_oxygens_on_Hf": 0.38}, "Sr": {"effective_coordination_number": 5.39, "oxygen_bond_angstrom": 2.574, "share_of_its_oxygens_on_Si": 0.32, "share_of_its_oxygens_on_Hf": 0.68}}, "Si_O_Si_bridges": 42, "oxygens_on_one_Si": 11, "O_O_bonds": 0}, "structure_from_the_learned_potentials": {"cell_angstrom": [10.5, 10.5, 29.0], "elements": "O Si Si Si O O O Si O O O O O O O Si O O Si Si O O Si O O Si O O Si O Si O Si O Si O O O Si O O O O O Si Si O O O Si O O O O Si O O Si O O O O O Si O Si O Si Si Si O O O O O Hf O Hf O O Hf Hf Hf Hf Hf O O O Hf O O O O Hf O Hf O O O O O O O O O O O O O Hf O Hf Hf O Hf Hf O O O O Hf Hf O O O Hf O O Hf O Hf Hf Hf O O O Hf O O O O Hf O O O In In O O Sr Sr O O O Sr O In O Sr In O O", "tags": "111010100110101011000100100011101000011111101111011010101000010100111010111121111111212121222221221212221222122122211111211122211122221122122121111111111111111111", "positions_angstrom": [[9.16, 5.085, 15.314], [6.537, 8.893, 10.399], [9.805, 9.126, 14.065], [6.634, 8.382, 7.383], [6.056, 0.627, 13.05], [3.826, 2.789, 8.698], [7.469, 10.097, 10.948], [9.465, 2.589, 8.151], [0.504, 2.255, 7.687], [8.52, 6.186, 12.91], [1.856, 8.199, 9.451], [0.215, 10.23, 7.644], [7.286, 7.545, 10.941], [9.564, 5.928, 5.964], [5.007, 8.905, 10.83], [0.152, 10.073, 6.009], [0.206, 3.007, 11.498], [5.313, 3.361, 10.723], [8.408, 1.641, 5.714], [4.251, 2.934, 7.158], [5.741, 6.997, 7.385], [1.535, 1.076, 12.55], [5.97, 5.375, 7.306], [7.142, 5.053, 6.242], [6.614, 5.191, 11.48], [5.689, 0.572, 5.976], [8.088, 7.968, 6.84], [10.138, 7.206, 8.274], [1.425, 1.981, 11.209], [2.608, 6.835, 12.129], [5.681, 4.918, 10.177], [8.391, 1.663, 7.349], [4.021, 2.462, 10.25], [6.766, 9.087, 8.825], [2.854, 0.858, 6.022], [1.548, 0.157, 5.35], [4.211, 0.313, 5.306], [1.296, 1.027, 9.882], [0.308, 7.832, 9.603], [9.616, 0.738, 11.62], [4.398, 5.82, 10.009], [9.612, 7.674, 14.85], [2.67, 2.971, 10.969], [4.683, 4.481, 6.859], [9.489, 6.128, 14.192], [2.031, 10.399, 13.523], [6.063, 7.126, 13.305], [0.484, 5.894, 13.463], [3.076, 2.492, 6.097], [9.254, 2.286, 11.265], [0.209, 6.681, 10.848], [6.43, 4.784, 8.742], [9.883, 9.05, 10.155], [9.149, 4.119, 7.754], [7.116, 6.562, 12.225], [2.651, 0.53, 7.632], [2.19, 0.384, 15.05], [9.586, 7.378, 6.74], [9.504, 0.503, 5.316], [8.792, 3.213, 5.315], [6.974, 1.133, 5.125], [4.373, 0.997, 10.858], [6.045, 9.573, 6.47], [4.542, 0.666, 12.481], [5.433, 1.809, 7.013], [8.686, 4.574, 6.26], [9.009, 2.388, 9.683], [9.009, 9.794, 11.29], [1.103, 6.483, 12.136], [1.196, 0.878, 8.266], [9.078, 8.908, 12.645], [10.424, 8.464, 5.843], [8.164, 2.718, 20.004], [10.202, 1.845, 17.672], [1.636, 2.56, 20.207], [1.598, 6.712, 18.666], [10.169, 1.312, 22.059], [3.091, 4.078, 19.745], [5.021, 7.916, 20.118], [0.012, 8.065, 18.141], [4.816, 1.436, 18.42], [8.257, 1.704, 18.291], [10.101, 9.122, 19.777], [6.722, 9.296, 19.561], [6.669, 5.091, 23.448], [1.618, 3.36, 15.474], [4.92, 9.043, 23.812], [3.17, 8.02, 18.201], [4.92, 7.675, 22.342], [3.341, 5.502, 17.989], [3.164, 3.84, 21.862], [6.668, 6.558, 22.053], [10.172, 3.84, 21.865], [10.168, 5.089, 23.451], [3.166, 1.311, 22.057], [6.162, 3.526, 16.134], [4.916, 3.793, 23.813], [1.421, 9.039, 23.814], [1.464, 5.196, 19.822], [10.168, 6.559, 22.058], [6.455, 4.161, 14.22], [1.42, 3.792, 23.825], [1.418, 0.982, 23.874], [8.418, 0.986, 23.873], [4.924, 10.427, 19.831], [8.415, 6.237, 23.872], [6.676, 3.838, 21.865], [4.92, 0.984, 23.866], [4.848, 2.623, 20.161], [4.919, 2.424, 22.341], [6.676, 9.088, 21.859], [1.483, 1.572, 18.56], [1.418, 7.674, 22.339], [1.417, 6.236, 23.872], [8.419, 7.676, 22.34], [2.506, 5.031, 16.181], [5.042, 1.703, 16.217], [6.324, 3.045, 18.132], [6.607, 0.415, 18.039], [9.297, 10.349, 14.921], [10.168, 10.336, 23.445], [3.17, 9.371, 19.701], [1.484, 7.984, 20.275], [6.033, 5.623, 16.609], [3.17, 6.56, 22.057], [6.671, 10.339, 23.444], [10.171, 9.088, 21.858], [0.956, 9.15, 13.664], [6.544, 4.062, 19.866], [8.372, 8.059, 20.189], [1.418, 2.427, 22.348], [8.42, 2.428, 22.346], [3.168, 10.336, 23.444], [8.424, 3.794, 23.823], [1.245, 10.404, 19.652], [8.676, 10.458, 19.273], [3.167, 5.088, 23.449], [6.672, 1.31, 22.054], [7.791, 2.241, 16.205], [4.92, 6.236, 23.875], [8.422, 9.042, 23.815], [5.255, 6.585, 18.492], [3.168, 9.088, 21.857], [6.502, 8.165, 17.928], [3.111, 0.291, 18.063], [6.237, 2.859, 12.698], [3.535, 7.608, 10.426], [4.227, 4.08, 15.472], [3.503, 9.972, 12.946], [9.881, 2.567, 15.065], [1.936, 8.532, 16.11], [7.095, 5.702, 18.977], [8.222, 2.85, 12.308], [3.086, 2.839, 18.062], [6.82, 0.029, 15.483], [0.976, 6.114, 16.828], [5.155, 5.954, 14.686], [4.093, 2.109, 13.18], [8.612, 6.639, 17.337], [3.296, 2.189, 15.146], [4.819, 5.196, 19.964], [3.26, 6.629, 15.204]]}, "structure_after_r2SCAN": {"cell_angstrom": [10.5, 10.5, 29.0], "elements": "O Si Si Si O O O Si O O O O O O O Si O O Si Si O O Si O O Si O O Si O Si O Si O Si O O O Si O O O O O Si Si O O O Si O O O O Si O O Si O O O O O Si O Si O Si Si Si O O O O O Hf O Hf O O Hf Hf Hf Hf Hf O O O Hf O O O O Hf O Hf O O O O O O O O O O O O O Hf O Hf Hf O Hf Hf O O O O Hf Hf O O O Hf O O Hf O Hf Hf Hf O O O Hf O O O O Hf O O O In In O O Sr Sr O O O Sr O In O Sr In O O", "tags": "111010100110101011000100100011101000011111101111011010101000010100111010111121111111212121222221221212221222122122211111211122211122221122122121111111111111111111", "positions_angstrom": [[9.2, 5.242, 15.4], [6.553, 8.942, 10.407], [9.879, 9.256, 14.072], [6.634, 8.382, 7.383], [6.119, 0.75, 13.101], [3.826, 2.789, 8.698], [7.488, 10.149, 10.949], [9.465, 2.589, 8.151], [0.504, 2.255, 7.687], [8.501, 6.309, 12.984], [1.848, 8.231, 9.468], [0.215, 10.23, 7.644], [7.328, 7.612, 10.947], [9.564, 5.928, 5.964], [5.019, 8.97, 10.819], [0.152, 10.073, 6.009], [0.218, 3.073, 11.435], [5.307, 3.458, 10.733], [8.408, 1.641, 5.714], [4.251, 2.934, 7.158], [5.741, 6.997, 7.385], [1.575, 1.19, 12.548], [5.97, 5.375, 7.306], [7.142, 5.053, 6.242], [6.672, 5.258, 11.462], [5.689, 0.572, 5.976], [8.088, 7.968, 6.84], [10.138, 7.206, 8.274], [1.44, 2.044, 11.183], [2.593, 6.838, 12.118], [5.708, 4.988, 10.184], [8.391, 1.663, 7.349], [4.048, 2.529, 10.264], [6.766, 9.087, 8.825], [2.854, 0.858, 6.022], [1.548, 0.157, 5.35], [4.211, 0.313, 5.306], [1.322, 1.05, 9.876], [0.297, 7.86, 9.606], [9.653, 0.795, 11.598], [4.455, 5.925, 9.994], [9.693, 7.804, 14.859], [2.682, 3.038, 10.945], [4.683, 4.481, 6.859], [9.501, 6.253, 14.241], [2.097, 10.565, 13.565], [6.008, 7.222, 13.22], [0.461, 5.952, 13.463], [3.076, 2.492, 6.097], [9.268, 2.336, 11.252], [0.183, 6.714, 10.846], [6.43, 4.784, 8.742], [9.876, 9.091, 10.131], [9.149, 4.119, 7.754], [7.123, 6.636, 12.228], [2.651, 0.53, 7.632], [2.269, 0.595, 15.076], [9.586, 7.378, 6.74], [9.504, 0.503, 5.316], [8.792, 3.213, 5.315], [6.974, 1.133, 5.125], [4.421, 1.086, 10.906], [6.045, 9.573, 6.47], [4.608, 0.8, 12.538], [5.433, 1.809, 7.013], [8.686, 4.574, 6.26], [9.002, 2.395, 9.67], [9.034, 9.85, 11.283], [1.086, 6.495, 12.125], [1.196, 0.878, 8.266], [9.171, 8.992, 12.649], [10.424, 8.464, 5.843], [8.327, 3.031, 20.015], [10.359, 2.113, 17.682], [1.817, 2.841, 20.218], [1.763, 6.982, 18.714], [10.335, 1.629, 22.084], [3.258, 4.362, 19.777], [5.19, 8.22, 20.128], [0.202, 8.377, 18.138], [4.976, 1.718, 18.465], [8.418, 1.987, 18.333], [10.272, 9.416, 19.801], [6.882, 9.583, 19.598], [6.835, 5.408, 23.472], [1.742, 3.569, 15.476], [5.086, 9.36, 23.837], [3.334, 8.289, 18.221], [5.087, 7.992, 22.367], [3.485, 5.774, 18.018], [3.331, 4.157, 21.887], [6.835, 6.875, 22.078], [10.338, 4.157, 21.89], [10.335, 5.406, 23.475], [3.333, 1.628, 22.081], [6.319, 3.791, 16.157], [5.082, 4.11, 23.837], [1.588, 9.356, 23.838], [1.66, 5.498, 19.905], [10.334, 6.876, 22.082], [6.541, 4.34, 14.211], [1.587, 4.11, 23.849], [1.584, 1.299, 23.899], [8.585, 1.303, 23.898], [5.076, 10.727, 19.875], [8.581, 6.554, 23.896], [6.842, 4.155, 21.889], [5.086, 1.301, 23.891], [5.015, 2.934, 20.178], [5.086, 2.742, 22.366], [6.842, 9.405, 21.884], [1.643, 1.85, 18.582], [1.584, 7.991, 22.364], [1.584, 6.553, 23.896], [8.586, 7.993, 22.364], [2.597, 5.236, 16.248], [5.198, 1.943, 16.244], [6.475, 3.335, 18.149], [6.767, 0.7, 18.102], [9.366, 10.477, 14.927], [10.335, 10.653, 23.47], [3.332, 9.656, 19.724], [1.647, 8.28, 20.29], [6.162, 5.904, 16.591], [3.337, 6.877, 22.082], [6.837, 10.656, 23.468], [10.337, 9.406, 21.883], [1.032, 9.314, 13.713], [6.695, 4.358, 19.892], [8.539, 8.353, 20.19], [1.584, 2.744, 22.373], [8.587, 2.746, 22.371], [3.334, 10.653, 23.468], [8.59, 4.111, 23.848], [1.407, 10.694, 19.671], [8.849, 10.759, 19.313], [3.334, 5.405, 23.473], [6.839, 1.627, 22.079], [7.925, 2.466, 16.24], [5.087, 6.553, 23.899], [8.588, 9.36, 23.84], [5.392, 6.876, 18.515], [3.334, 9.405, 21.882], [6.654, 8.465, 17.941], [3.28, 0.568, 18.094], [6.281, 2.987, 12.752], [3.539, 7.673, 10.46], [4.343, 4.301, 15.528], [3.565, 10.11, 13.002], [10.022, 2.742, 15.146], [1.966, 8.747, 16.165], [7.229, 5.989, 18.974], [8.242, 2.921, 12.282], [3.233, 3.122, 18.057], [6.942, 0.259, 15.592], [1.065, 6.291, 16.922], [5.184, 6.156, 14.721], [4.166, 2.261, 13.21], [8.752, 6.928, 17.398], [3.422, 2.388, 15.224], [4.974, 5.504, 19.988], [3.277, 6.83, 15.23]]}, "run_times": ["melt and quench of 2 cells with the learned potential PET-MAD, 64 runs (162 atoms): 3,182 to 5,678 s each on 4 vCPUs (AMD EPYC, Intel Xeon).", "r²SCAN relaxation, 128 runs (162 atoms): 132 to 921 s each on 16 vCPUs (AMD EPYC, Intel Xeon).", "HSE06 single point, 4 runs (162 atoms): 503 to 770 s each on 16 vCPUs (AMD EPYC)."]}